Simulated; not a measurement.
{"formula": "MgNi7P2", "space_group": "I4/mmm", "property": "optical response and colour of a metal", "method": {"name": "r²SCAN", "program": "dft", "known_error": "In our tests on 21 metals, its reflectance near 633 nm missed the measured one by 4 percentage points in the median, but by 19 to 28 in copper, TiN and AuAl₂, and in an earlier test by 38 in VN."}, "notes": ["The spectrum is that of independent particles, without local fields or spin–orbit coupling. The free electrons' damping isn't calculated, but taken as 0.1 eV. The transitions between bands are smeared by 0.1 eV, and their lifetimes, which would smooth peaks and dips, are left out.", "A reflectance is a flat surface's at normal incidence, and the colour is that of its mirror reflection in daylight. They and ε are means over polarisations. The film is free-standing and has that mean ε, and the sunlight is AM1.5G. The sphere is far smaller than the wavelength, and a value for a range is a mean over photon energy.", "The lowest plasmon is taken as the first energy at which ε₁ rises through zero with an ε₂ under 2, or under 5 if that zero is sharp. The strongest peak of energy loss can lie far higher. Over 8 eV ε₁ often grazes zero, so the plasmon can be many eV wide, and another zero could have counted. Its energy hasn't been tested against measurement."], "structure": {"cell": {"a": 3.624, "c": 17.787}, "sites": [["Mg", "2a", 0, 0, 0], ["Ni", "2b", 0, 0, 0.5], ["Ni", "4d", 0, 0.5, 0.25], ["Ni", "8g", 0, 0.5, 0.1045], ["P", "4e", 0, 0, 0.3274]], "relaxed_in": "r²SCAN", "starting_structure": "a calculated one from the Alexandria database"}, "values": {"unscreened_plasma_energy_of_free_electrons_eV": 3.83, "least_unscreened_plasma_energy_over_polarisations_eV": 3.76, "polarisation_of_plasmon_and_onset": "none, as they are those of the mean ε", "lowest_plasmon_eV": 20.26, "interband_onset_eV": null, "reflectance_percent": {"450 nm": 53, "550 nm": 58, "633 nm": 61, "650 nm": 61}, "permittivity_at_633_nm": {"ε1": -7.1, "ε2": 21}, "interband_ε2": {"0.5 eV": 53, "0.75 eV": 38, "1 eV": 42, "1.25 eV": 37, "1.5 eV": 31, "2 eV": 20, "3 eV": 11, "5 eV": 5.5}, "plasmonic_quality_−ε1/ε2_at_633_nm": 0.34, "colour_CIELAB": {"L*": 81, "a*": 1, "b*": 4, "C*": 4}, "sunlight_absorbed_by_an_opaque_piece_percent": 39, "daylight_through_a_10_nm_film_percent": 25, "width_of_hyperbolic_range_eV": 0.0, "absorption_of_a_small_sphere_in_water_um2_per_um3": {"400 to 700 nm": 18, "700 to 1350 nm": 4.4}, "mean_interband_ε2_from_800_to_2500_nm": 39}, "ground_state": {"method": "r²SCAN", "program": "dft", "energy_above_hull_meV_per_atom": 83, "magnetic_order": "none"}, "notes_on_the_results": {"notes": ["The free electrons' plasma energy is 3.83 eV (3.8 across c and 4.0 along c). The mean ε₁ first rises through zero at 0.80 eV, but with an ε₂ of 41 that is too damped to count as a plasmon. The lowest zero that is sharp, or has little loss, is the plasmon at 20.26 eV.", "The mean ε₂ of the transitions between bands is already over 1 at 0.3 eV, the lowest energy that is looked at, so no onset is given. A clear window, in which it stays under 1 just above the plasmon, is looked for only where the plasmon lies under 5 eV.", "At 633 nm, by axis, ε is −3.6 + 19i across c and −14 + 24i along c. Depending on the polarisation, it reflects 57% across c and 69% along c, a contrast of 12 points.", "The absorption of a small sphere of it in water has no strong, clear peak between 0.5 and 5 eV, but rises to 83 μm² per μm³ by 5 eV. The sphere's plasmon needs ε₁ near −3.5 and a small ε₂.", "From 6.85 eV to 7.36 eV, ε₁ is negative for one polarisation and positive for another, and that is the widest of several such stretches. But to count as hyperbolic it has to be larger in size than ε₂ in both, and no such range is 0.05 eV wide. Within that stretch it comes nearest at 7.27 eV, where ε is −0.40 + 5.0i across c and 0.46 + 5.6i along c."]}, "run_times": {"this_property": ["r²SCAN single point with independent-particle optics (10 atoms, 576 k-points, 149 bands, k·p interpolation between the k-points): 2.2 min on 4 vCPUs (Intel Xeon)."]}}